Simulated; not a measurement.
{"formula": "C7H8O9PbS", "space_group": "P-1", "property": "refractive index and optical absorption", "method": {"name": "r²SCAN+rVV10 by independent particles, moved to HSE06's gap, without excitons, local fields, phonons or spin–orbit coupling", "program": "dft", "known_error": "In our tests on 54 crystals with direct gaps over 1.2 eV, it missed the refractive index measured below the gap by 3% on average, while Abbe numbers were about a quarter too high, and absorption near the edge was often only half the measured."}, "notes": ["Local fields would lower the index and the absorption most for light polarised perpendicular to its layers. In our tests on four layered semiconductors, that index less the one within the layers was 0.2 to 0.6 too high, so a large birefringence may be half the real one, and a small one many times too small or of the wrong sign. If p, d or f levels of Pb form a band edge, spin–orbit coupling mixes them, which can brighten a weak or forbidden transition, though not one that parity forbids, and can shrink the spread between polarisations.", "Coordinates of k are in the reciprocal axes of the conventional cell.", "The remaining notes are on the crystal's structure and ground state.", "The gap in r²SCAN+rVV10 is typically 20 to 30% too narrow, by our tests."], "caution": "Some of these results are doubtful; see the notes after them.", "values": {"refractive_index_at_long_wavelengths": 1.82, "electronic_permittivity": 3.33, "refractive_index_at_589_nm": 1.87, "refractive_index_at_589_nm_by_polarisation": {"at 34° from a": 1.64, "at 24° from c": 1.92, "at 32° from b": 2.04}, "birefringence_at_long_wavelengths": 0.341, "birefringence_at_589_nm": 0.397, "abbe_number": 22, "onset_of_direct_absorption_at_1_per_μm_eV": 4.34, "onset_above_band_gap_eV": 0.07, "onset_of_direct_absorption_at_10_per_μm_eV": 4.42, "direct_absorption_at_589_nm_per_μm": 0, "efficiency_of_an_ideal_solar_cell_0.5_μm_thick_by_direct_absorption_percent": 0.0}, "structure": {"cell": {"a": 7.459, "b": 7.522, "c": 9.477, "alpha": 78.98, "beta": 78.69, "gamma": 93.51}, "sites": [["Pb", "2i", 0.216, 0.015, 0.1383], ["H", "2i", 0.0635, 0.8609, 0.4892], ["H", "2i", 0.1311, 0.4153, 0.851], ["H", "2i", 0.1415, 0.6825, 0.9676], ["H", "2i", 0.2156, 0.5389, 0.0737], ["H", "2i", 0.3225, 0.5601, 0.3077], ["H", "2i", 0.4414, 0.2771, 0.2386], ["H", "2i", 0.4274, 0.1436, 0.4963], ["H", "2i", 0.5465, 0.3002, 0.0744], ["C", "2i", 0.0129, 0.7275, 0.7302], ["C", "2i", 0.1264, 0.6072, 0.6544], ["C", "2i", 0.1744, 0.4477, 0.7322], ["C", "2i", 0.1823, 0.6465, 0.4989], ["C", "2i", 0.272, 0.3275, 0.6611], ["C", "2i", 0.2797, 0.5277, 0.4265], ["C", "2i", 0.3242, 0.3678, 0.5061], ["O", "2i", 0.0353, 0.3046, 0.1306], ["O", "2i", 0.0404, 0.1362, 0.3479], ["O", "2i", 0.1391, 0.0533, 0.8721], ["O", "2i", 0.1411, 0.7988, 0.4181], ["O", "2i", 0.2345, 0.6679, 0.0284], ["O", "2i", 0.3719, 0.0049, 0.664], ["O", "2i", 0.4224, 0.2859, 0.1385], ["O", "2i", 0.4192, 0.2594, 0.4295], ["O", "2i", 0.4546, 0.1581, 0.851], ["S", "2i", 0.3148, 0.1226, 0.7673]], "relaxed_in": "r²SCAN+rVV10", "starting_structure": "a measured one from the Crystallography Open Database"}, "ground_state": {"method": "r²SCAN+rVV10", "program": "dft", "energy_above_hull_meV_per_atom": 122, "magnetic_order": "none"}, "notes_on_the_results": {"notes": ["Every transition is moved up by 0.80 eV, which makes the least direct gap 4.34 eV, as in HSE06. The band gap in HSE06 is 4.27 eV, and without phonons nothing is absorbed between the two.", "The transition across r²SCAN+rVV10's least direct gap, at a point near k = (0.4, −0.41, 0.16), is weak: its Kane energy 2|p|²/m is 0.03 eV, as a mean over polarisations. The first transition at that point whose mean Kane energy is 1 eV or more lies 0.16 eV higher. But absorption is strong just above that gap, so the transition across the least direct gap doesn't describe the edge.", "Some polarisation reaches 1 per μm at 4.34 eV, and at 5.03 eV all of them do, a spread of 0.69 eV. The first polarisation lies at 36° from c and the last at 39° from a, 85° apart.", "Up to 11 eV, the mean ε₂, smoothed, has 6 peaks, of which the lowest in energy and the most prominent are 3.6 at 4.6 eV, 3.9 at 5.2 eV, 3.0 at 5.8 eV and 3.1 at 7.8 eV.", "Spin–orbit coupling, which is left out, narrows the least direct gap by 0.06 eV, and may move the onsets by as much.", "The onsets share the error of HSE06's gap. In our tests on crystals other than halides to which it gave 4 to 6 eV, HSE06 missed 14 measured band gaps by 0.4 eV on average, nearly always too narrow, and 28 edges of absorption by as much, either way.", "The remaining notes are on the crystal's structure and ground state.", "Its volume ends 5% smaller than in the measured structure from which it began. The calculation leaves out thermal and zero-point expansion."]}, "run_times": {"this_property": ["HSE06 single point with band energies (52 atoms, 12 k-points, bands at 8 k-points): 63 s on 16 vCPUs (AMD EPYC).", "r²SCAN+rVV10 single point with independent-particle optics, 2 runs (52 atoms, 40 k-points): 28 s (1 k-point for the optics, 78 empty bands) and 8.4 min (125 empty bands) on 16 vCPUs (AMD EPYC).", "Together these used 2.6 vCPU-hours."]}}